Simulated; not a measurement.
{"material": "amorphous SiO₂/largely crystalline HfO₂ with an oxide layer of 75% Sn and 25% Al", "family": "dipole layers between amorphous silica and largely crystalline hafnia", "design": {"dopant": "Sn", "codopant": "Al", "share": 25}, "added_cations_1e14_per_cm2": {"Al": 1.81, "Sn": 5.44}, "method": "Learned potentials made this structure. NEP89 quenched the two films, and PET-MAD relaxed them, and then, with every mass set to 25 u, melted the middle of the stack at 5000 K, held it at 3200 K for 4.5 ps, cooled it to 1400 K in 9 ps and then to 100 K, and relaxed it. r²SCAN at 500 eV (PAW, Γ point, dipole correction) then relaxed it for up to 12 steps, towards 0.12 eV/Å. Atoms tagged 0 stayed where the potentials put them, and those tagged 2 moved as one body. The undoped stacks' and crystalline oxides' values were calculated beforehand in the DFT code, with the same PAW files. A threshold shift is the vacuum step of a blank, which is the same stack with a layer of HfO₂, less this stack's.", "check_against_measurements": "This method missed its check: for six elements, differences between mean shifts were 0.32 V off, where 0.25 was allowed and predicting no change gives 0.44. That supports a large change's direction, and not its size. The other quantities are unchecked. Measured with Al alone, in other stacks: +40 mV for each 10¹⁴/cm² (Suarez-Segovia et al., IEEE Electron Device Letters), and +0.12 V for 0.56 nm of its oxide (Zheng et al., IEEE Transactions on Electron Devices, 2022). No measured shift was compared for Sn.", "limits": "There is no silicon channel, gate metal or fixed charge, and the layer was put at the interface by hand. The potentials have no explicit long-range electrostatics. PET-MAD's energies favour large dipoles more than r²SCAN's do, so it probably exaggerates differences between layers. The slab's free faces can set its gap. The melt's height is fixed by an assumed volume for each oxide, which the added thickness mostly repeats.", "note": "This is one small glass. Its step scatters from glass to glass by 0.6 to 1.2 V, depending on the layer, so only the mean of many is a prediction. A state's shares are as the DFT code divides it among the atoms, and another division would give other shares.", "zero_of_the_shifts": "The blank only adds HfO₂ to HfO₂, which should shift nothing, yet its vacuum step lies 0.26 ± 0.05 V from that of the stack with no layer, for an unknown cause. So the zero of these shifts is unsure by about that much, and those from the blank were mostly more negative than the measured ones.", "threshold_shift_of_all_cells_V": {"mean": 0.015, "standard_error": 0.067, "cells": 117, "mean_from_the_stack_with_no_layer": 0.282}, "r2SCAN": {"vacuum_step_hafnia_less_silica_eV": -1.282, "slab_gap_eV": 2.888, "highest_filled_state_shares": {"O": 0.94, "Si": 0.0, "Hf": 0.05, "Sn": 0.0, "Al": 0.0}, "lowest_empty_state_shares": {"O": 0.61, "Si": 0.03, "Hf": 0.05, "Sn": 0.31, "Al": 0.01}, "threshold_shift_V": -0.336, "largest_force_left_eV_per_angstrom": 0.079, "dopants": {"Al": {"effective_coordination_number": 3.85, "oxygen_bond_angstrom": 1.764, "share_of_its_oxygens_on_Si": 0.25, "share_of_its_oxygens_on_Hf": 0.62}, "Sn": {"effective_coordination_number": 4.65, "oxygen_bond_angstrom": 2.002, "share_of_its_oxygens_on_Si": 0.52, "share_of_its_oxygens_on_Hf": 0.39}}, "Si_O_Si_bridges": 41, "oxygens_on_one_Si": 14, "O_O_bonds": 0}, "structure_from_the_learned_potentials": {"cell_angstrom": [10.5, 10.5, 30.0], "elements": "O O O O O O Si Si O Si Si O Si Si O O O Si O O O O O Si O Si O O O O O O Si O O Si Si Si O Si O O O O Si O O O Si O O Si Si Si O Si O O O Si O Si O O O Si O O O Si O O O Hf O Hf O O Hf O O O O O Hf Hf O O O O O O Hf O Hf O O O O Hf O O O O O O Hf Hf Hf Hf O O Hf O O O Hf Hf O O O Hf O O O Hf Hf Hf O Hf O O O Hf Hf O O Hf O O O O O Hf O O O O O O Sn Sn Sn O O O O O Al O O O Al O Sn Sn Sn", "tags": "01001011010111000000111110000110010111011001010100001110001000111111111121122112221212221211211211112221111212112222212221212222212112111211211111111111111111111111111", "positions_angstrom": [[6.141, 8.973, 7.772], [2.516, 2.255, 16.225], [9.391, 1.949, 9.532], [10.166, 5.298, 6.726], [0.844, 7.748, 10.351], [6.963, 2.756, 8.884], [8.337, 3.189, 9.646], [1.048, 0.101, 13.317], [1.742, 6.793, 5.954], [4.47, 8.556, 10.86], [8.683, 5.002, 7.332], [8.725, 0.619, 11.605], [9.113, 4.15, 14.007], [1.566, 8.145, 17.032], [5.403, 3.307, 6.926], [3.148, 7.397, 8.13], [1.824, 9.548, 8.455], [3.17, 6.574, 6.726], [3.683, 3.306, 8.904], [4.172, 9.455, 9.521], [5.186, 9.231, 12.152], [9.143, 2.644, 13.424], [8.528, 5.301, 13.024], [3.296, 3.59, 10.454], [5.379, 7.34, 10.362], [0.199, 6.823, 6.476], [8.494, 9.266, 7.048], [4.538, 7.1, 5.998], [6.724, 8.22, 5.476], [3.507, 2.246, 11.394], [2.291, 3.02, 13.603], [7.877, 6.436, 7.11], [0.592, 8.653, 9.042], [1.697, 3.687, 10.953], [10.077, 9.801, 9.525], [9.03, 0.432, 10.007], [1.603, 7.869, 11.766], [5.914, 8.522, 13.46], [7.638, 0.006, 9.286], [6.969, 5.666, 12.718], [4.256, 5.576, 16.084], [3.407, 5.007, 6.978], [8.854, 4.558, 8.905], [1.165, 6.673, 12.746], [5.357, 8.448, 6.415], [5.998, 4.801, 13.671], [4.016, 9.436, 6.757], [4.529, 2.205, 14.858], [8.147, 7.855, 6.266], [7.968, 3.675, 6.646], [6.979, 1.038, 6.939], [7.304, 10.127, 7.76], [2.918, 1.985, 14.674], [5.328, 5.747, 10.353], [6.941, 9.61, 14.049], [4.506, 4.257, 7.893], [0.11, 7.644, 7.878], [5.345, 5.358, 8.806], [6.772, 7.242, 12.981], [3.329, 9.028, 8.205], [9.567, 7.525, 5.498], [6.842, 2.643, 7.274], [8.004, 3.166, 11.221], [1.537, 2.681, 18.725], [8.198, 4.209, 15.384], [8.119, 1.97, 12.322], [4.042, 4.945, 10.953], [2.356, 0.508, 14.244], [6.639, 5.327, 11.178], [2.011, 2.521, 12.074], [1.318, 9.255, 12.513], [3.16, 7.821, 11.435], [10.35, 3.628, 24.522], [3.481, 9.366, 19.115], [10.405, 7.878, 20.665], [10.348, 10.318, 22.996], [5.098, 9.2, 22.709], [6.92, 5.442, 20.854], [5.197, 6.515, 20.312], [5.098, 6.478, 22.51], [5.099, 3.948, 22.7], [6.846, 3.629, 24.519], [4.364, 2.422, 18.462], [8.598, 9.203, 22.703], [5.062, 1.525, 20.388], [6.848, 5.067, 22.99], [10.351, 6.434, 24.461], [10.346, 1.185, 24.473], [10.319, 2.612, 20.572], [1.597, 9.198, 22.704], [10.261, 5.344, 20.805], [4.834, 5.257, 18.861], [1.597, 7.726, 24.093], [3.333, 0.076, 20.844], [3.317, 4.048, 19.242], [8.599, 3.953, 22.707], [8.654, 0.125, 18.941], [3.326, 5.343, 20.904], [3.102, 8.732, 17.039], [6.94, 9.4, 19.078], [5.106, 1.227, 22.512], [8.598, 6.481, 22.507], [3.345, 8.874, 24.524], [6.917, 0.036, 20.829], [10.386, 3.717, 17.037], [1.666, 10.426, 18.954], [8.559, 2.72, 16.788], [1.598, 2.479, 24.098], [8.554, 6.646, 20.402], [5.098, 7.727, 24.096], [0.122, 4.546, 14.388], [10.159, 1.26, 16.741], [10.35, 5.065, 22.99], [3.349, 6.432, 24.465], [1.603, 6.475, 22.507], [10.346, 8.876, 24.52], [3.348, 10.312, 22.995], [10.358, 9.352, 19.277], [6.847, 6.435, 24.464], [6.848, 8.876, 24.522], [8.599, 1.233, 22.512], [1.584, 1.415, 20.426], [1.6, 3.946, 22.703], [8.688, 8.087, 18.851], [3.349, 3.626, 24.52], [3.349, 5.064, 22.99], [8.597, 7.731, 24.092], [5.1, 2.481, 24.094], [3.351, 1.184, 24.465], [8.447, 1.6, 20.403], [1.594, 1.226, 22.515], [5.16, 10.472, 19.022], [3.408, 7.803, 20.326], [6.848, 10.318, 22.997], [10.32, 4.078, 19.117], [6.791, 7.894, 20.405], [0.236, 9.107, 16.953], [8.599, 2.48, 24.099], [3.3, 2.654, 20.725], [10.416, 0.091, 20.871], [6.853, 1.186, 24.472], [6.7, 6.463, 16.416], [6.288, 3.051, 16.622], [1.601, 6.652, 20.396], [8.965, 5.678, 18.481], [1.628, 6.963, 15.958], [1.616, 5.198, 18.975], [7.943, 1.137, 15.661], [10.23, 10.342, 14.184], [1.371, 7.819, 18.63], [8.478, 7.088, 17.036], [4.775, 7.464, 16.468], [9.271, 10.115, 15.865], [5.304, 0.377, 16.401], [8.587, 2.903, 18.739], [6.703, 2.545, 20.498], [4.828, 8.151, 14.617], [9.369, 7.314, 15.28], [1.007, 2.335, 17.068], [6.699, 1.748, 13.03], [0.98, 1.283, 12.177], [5.276, 8.041, 18.341], [4.801, 1.999, 16.829], [7.826, 9.042, 16.766], [6.004, 4.733, 15.616], [6.201, 0.817, 14.689], [0.439, 6.444, 14.504]]}, "structure_after_r2SCAN": {"cell_angstrom": [10.5, 10.5, 30.0], "elements": "O O O O O O Si Si O Si Si O Si Si O O O Si O O O O O Si O Si O O O O O O Si O O Si Si Si O Si O O O O Si O O O Si O O Si Si Si O Si O O O Si O Si O O O Si O O O Si O O O Hf O Hf O O Hf O O O O O Hf Hf O O O O O O Hf O Hf O O O O Hf O O O O O O Hf Hf Hf Hf O O Hf O O O Hf Hf O O O Hf O O O Hf Hf Hf O Hf O O O Hf Hf O O Hf O O O O O Hf O O O O O O Sn Sn Sn O O O O O Al O O O Al O Sn Sn Sn", "tags": "01001011010111000000111110000110010111011001010100001110001000111111111121122112221212221211211211112221111212112222212221212222212112111211211111111111111111111111111", "positions_angstrom": [[6.141, 8.973, 7.772], [2.645, 2.362, 16.246], [9.391, 1.949, 9.532], [10.166, 5.298, 6.726], [0.878, 7.793, 10.378], [6.963, 2.756, 8.884], [8.339, 3.187, 9.641], [1.31, 0.164, 13.34], [1.742, 6.793, 5.954], [4.516, 8.538, 10.839], [8.683, 5.002, 7.332], [8.769, 0.631, 11.611], [9.27, 4.208, 13.929], [1.77, 8.19, 17.092], [5.403, 3.307, 6.926], [3.148, 7.397, 8.13], [1.824, 9.548, 8.455], [3.17, 6.574, 6.726], [3.683, 3.306, 8.904], [4.172, 9.455, 9.521], [5.206, 9.21, 12.151], [9.249, 2.7, 13.36], [8.658, 5.352, 12.962], [3.384, 3.608, 10.471], [5.474, 7.366, 10.322], [0.199, 6.823, 6.476], [8.494, 9.266, 7.048], [4.538, 7.1, 5.998], [6.724, 8.22, 5.476], [3.605, 2.253, 11.384], [2.647, 3.109, 13.668], [7.877, 6.436, 7.11], [0.592, 8.653, 9.042], [1.832, 3.78, 11.075], [10.077, 9.801, 9.525], [9.034, 0.43, 10.008], [1.703, 7.974, 11.756], [5.975, 8.544, 13.45], [7.638, 0.006, 9.286], [7.086, 5.686, 12.69], [4.486, 5.626, 16.069], [3.407, 5.007, 6.978], [8.854, 4.558, 8.905], [1.204, 6.927, 12.859], [5.357, 8.448, 6.415], [6.18, 4.78, 13.679], [4.016, 9.436, 6.757], [4.77, 2.146, 15.061], [8.147, 7.855, 6.266], [7.968, 3.675, 6.646], [6.979, 1.038, 6.939], [7.304, 10.127, 7.76], [3.159, 2.037, 14.763], [5.411, 5.77, 10.344], [7.049, 9.611, 13.993], [4.506, 4.257, 7.893], [0.11, 7.644, 7.878], [5.345, 5.358, 8.806], [6.81, 7.243, 12.995], [3.329, 9.028, 8.205], [9.567, 7.525, 5.498], [6.842, 2.643, 7.274], [7.996, 3.167, 11.212], [1.716, 2.79, 18.768], [8.417, 4.281, 15.347], [8.184, 1.995, 12.322], [4.172, 4.933, 10.98], [2.622, 0.567, 14.268], [6.743, 5.371, 11.15], [2.193, 2.619, 12.18], [1.641, 9.477, 12.326], [3.237, 7.722, 11.38], [10.53, 3.743, 24.566], [3.644, 9.465, 19.166], [10.583, 7.988, 20.704], [10.528, 10.434, 23.041], [5.279, 9.315, 22.753], [7.097, 5.558, 20.894], [5.377, 6.622, 20.356], [5.278, 6.593, 22.554], [5.279, 4.064, 22.744], [7.026, 3.744, 24.563], [4.588, 2.538, 18.498], [8.778, 9.319, 22.748], [5.244, 1.637, 20.451], [7.028, 5.182, 23.034], [10.531, 6.55, 24.506], [10.526, 1.3, 24.518], [10.503, 2.727, 20.625], [1.778, 9.314, 22.749], [10.44, 5.452, 20.851], [4.985, 5.405, 18.873], [1.778, 7.841, 24.138], [3.493, 0.185, 20.893], [3.499, 4.156, 19.268], [8.779, 4.068, 22.752], [8.838, 0.221, 18.952], [3.512, 5.443, 20.94], [3.289, 8.803, 17.069], [7.104, 9.524, 19.087], [5.286, 1.342, 22.557], [8.778, 6.596, 22.551], [3.525, 8.99, 24.568], [7.122, 0.136, 20.859], [10.572, 3.847, 17.055], [1.839, 10.527, 18.996], [8.782, 2.816, 16.796], [1.778, 2.594, 24.142], [8.724, 6.757, 20.447], [5.278, 7.843, 24.14], [0.314, 4.542, 14.264], [10.382, 1.354, 16.798], [10.531, 5.18, 23.034], [3.529, 6.547, 24.51], [1.783, 6.591, 22.552], [10.527, 8.991, 24.565], [3.528, 10.428, 23.04], [10.537, 9.453, 19.317], [7.028, 6.55, 24.509], [7.029, 8.992, 24.566], [8.78, 1.348, 22.557], [1.763, 1.524, 20.47], [1.78, 4.061, 22.748], [8.854, 8.191, 18.885], [3.53, 3.741, 24.565], [3.529, 5.18, 23.035], [8.778, 7.846, 24.136], [5.28, 2.596, 24.139], [3.531, 1.299, 24.509], [8.64, 1.69, 20.435], [1.774, 1.341, 22.56], [5.314, 10.574, 19.113], [3.6, 7.91, 20.379], [7.029, 10.434, 23.042], [10.491, 4.189, 19.167], [6.957, 8.01, 20.415], [0.443, 9.145, 16.996], [8.779, 2.596, 24.143], [3.484, 2.766, 20.758], [10.58, 0.203, 20.904], [7.033, 1.301, 24.517], [6.9, 6.553, 16.467], [6.587, 3.184, 16.708], [1.784, 6.748, 20.447], [9.151, 5.779, 18.542], [1.841, 6.954, 16.073], [1.794, 5.302, 19.019], [8.246, 1.226, 15.59], [10.557, 10.211, 14.233], [1.584, 7.915, 18.696], [8.678, 7.187, 17.09], [4.956, 7.512, 16.511], [9.559, 10.216, 15.905], [5.792, 0.444, 16.615], [8.798, 2.974, 18.755], [6.896, 2.643, 20.535], [4.936, 8.238, 14.672], [9.573, 7.22, 15.353], [1.193, 2.467, 17.112], [6.804, 1.768, 13.103], [1.093, 1.459, 12.368], [5.455, 8.166, 18.348], [5.195, 2.056, 16.948], [8.102, 9.126, 16.724], [6.26, 4.821, 15.624], [6.458, 0.797, 14.771], [0.666, 6.409, 14.613]]}, "run_times": ["melt and quench of 2 cells with the learned potential PET-MAD, 64 runs (167 atoms): 3,048 to 6,376 s each on 4 vCPUs (AMD EPYC, Intel Xeon).", "r²SCAN relaxation, 128 runs (167 atoms): 121 to 1,069 s each on 16 vCPUs (AMD EPYC, Intel Xeon).", "HSE06 single point, 2 runs (167 atoms): 649 to 962 s each on 16 vCPUs (Intel Xeon)."]}